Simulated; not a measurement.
{"formula": "La2Rh2Ir3B4", "space_group": "Fmmm", "property": "relaxed structure and formation energy", "method": {"name": "r²SCAN", "program": "dft", "known_error": "On alloys and other crystals with few anions or none in our tests, it missed measured formation enthalpies by 0.05 eV per atom and volumes by 1.5% on average. Its competing phases and elements may have used any of our builds. Put on one zero, their energies agreed within 0.13 meV per atom in nine of ten, but about one magnetic run in fifty ended in another state."}, "notes": ["A learned potential took the relaxation's first steps, and DFT finished it. No distortion of lower symmetry was looked for, except any that an order of spins or orbitals brings, so the crystal may be unstable against one.", "The values with spin–orbit coupling rest on a further run, with no atom moved. All the others leave it out.", "The hull is built from a list of measured and predicted phases of these elements, in the same method. Most of those were relaxed by a learned potential and then loosely by DFT, which in a few left the potential's cell as it was.", "In our tests the cohesive energies of 22 transition metals missed by 0.4 eV per atom on average, and a compound carries its elements' errors in proportion.", "The states at the Fermi level are averaged over about 0.1 eV.", "A label such as Ir1 counts that element's sites, in the structure's order.", "The formation energy is relative to double hcp La, fcc Rh, fcc Ir and α-rhombohedral B."], "values": {"formation_energy_eV_per_atom": -0.779, "energy_above_hull_meV_per_atom": 37, "cohesive_energy_eV_per_atom": 6.68, "band_gap_eV": 0.0, "states_at_fermi_level_per_eV_per_atom": 0.27, "unenhanced_sommerfeld_coefficient_mJ_per_K2_per_mol_of_atoms": 0.64, "density_g_per_cm3": 11.59, "volume_Å3_per_atom": 14.37, "magnetic_order": "none", "formation_energy_with_spin_orbit_eV_per_atom": -0.769, "band_gap_with_spin_orbit_eV": 0.0, "states_at_fermi_level_with_spin_orbit_per_eV_per_atom": 0.28, "dimensions_of_bonding": 3, "is_polar": false, "nearest_neighbours_Å": {"Rh–B": 2.14, "Ir–B": 2.19, "La–B": 3.06}, "neighbours": {"La": "8 B (2 at 3.06, 4 at 3.23 and 2 at 3.39 Å), 4 Rh at 3.11 Å, 6 Ir (2 at 3.22 and 4 at 3.30 Å) and 3 La (1 at 3.25 and 2 at 3.69 Å)", "Rh": "4 B at 2.14 Å, 2 Rh at 2.78 Å, 2 Ir at 2.83 Å and 4 La at 3.11 Å", "Ir1": "4 B at 2.19 Å, 4 Ir at 2.87 Å and 4 La at 3.22 Å", "Ir2": "4 B at 2.20 Å, 4 Ir (2 at 2.78 and 2 at 2.87 Å), 2 Rh at 2.83 Å and 4 La at 3.30 Å", "B": "2 Rh at 2.14 Å, 3 Ir (1 at 2.19 and 2 at 2.20 Å) and 3 La (1 at 3.06 and 2 at 3.23 Å)"}, "lowest_mixture_of_other_formulas": [{"formula": "LaIr2B2", "space_group": "Fddd", "share_of_atoms": 0.606, "formation_energy_eV_per_atom": -0.848, "structure_is_by_analogy": true}, {"formula": "La2Rh9B6", "space_group": "P6/mmm", "share_of_atoms": 0.206, "formation_energy_eV_per_atom": -0.709, "structure_is_from": "the Materials Project"}, {"formula": "LaRh3B", "space_group": "Pm-3m", "share_of_atoms": 0.121, "formation_energy_eV_per_atom": -0.733, "structure_is_from": "the Materials Project"}, {"formula": "La2Ir5B4", "space_group": "Fmmm", "share_of_atoms": 0.067, "formation_energy_eV_per_atom": -0.805, "structure_is_by_analogy": true}], "energy_above_that_mixture_meV_per_atom": 24}, "structure": {"cell": {"a": 5.557, "b": 10.037, "c": 11.339}, "sites": [["La", "8i", 0, 0, 0.3569], ["Rh", "8f", 0.25, 0.25, 0.25], ["Ir", "4a", 0, 0, 0], ["Ir", "8e", 0.25, 0.25, 0], ["B", "16m", 0, 0.1627, 0.1287]], "relaxed_in": "r²SCAN", "before_relaxation": {"source": "a calculated one from the Open Quantum Materials Database", "space_group": "Fmmm", "cell": {"a": 5.575, "b": 10.062, "c": 11.394}, "sites": [["La", "8i", 0, 0, 0.3566], ["Rh", "8f", 0.25, 0.25, 0.25], ["Ir", "4a", 0, 0, 0], ["Ir", "8e", 0.25, 0.25, 0], ["B", "16m", 0, 0.1617, 0.1291]]}}, "notes_on_the_results": {"notes": ["The crystal lies 37 meV per atom above another structure of this formula, one from OQMD in space group Fmmm too but with its atoms arranged differently. That structure has a formation energy of −0.816 eV per atom and 14.4 Å³ per atom, and is listed with 11 atoms in its primitive cell. On its own mesh of k-points, that structure's gap is zero in r²SCAN.", "No lower state came from starting with parallel or opposed spins."]}, "run_times": {"relaxation_and_ground_state": ["The learned potential PET-MAD, first guess at the structure, which DFT may not use (11 atoms): 12 s on 4 vCPUs (AMD EPYC).", "r²SCAN single point, 6 runs (11 atoms): from 13 s (4×4×4 k-mesh, spin-polarised) to 38 s (240 k-points, spin-polarised, light settings) on 4 vCPUs (Intel Xeon), summing to 2.6 min.", "r²SCAN single point, 5 runs: from 7 s (11 atoms, 640 k-points) to 29 s (22 atoms, 120 k-points, spin-polarised, light settings) on 16 vCPUs, summing to 74 s.", "r²SCAN relaxation (11 atoms, 256 k-points, 5 steps): 11 s on 16 vCPUs (Intel Xeon).", "r²SCAN single point with band energies (11 atoms, 7×7×7 k-mesh, bands at 258 k-points): 10 s on 16 vCPUs (AMD EPYC).", "r²SCAN single point with density of states (11 atoms, 162 k-points, 1,296-point k-mesh for the density of states): 8 s on 16 vCPUs (AMD EPYC).", "r²SCAN+SOC single point with density of states (11 atoms, 162 k-points, 1,296-point k-mesh for the density of states): 27 s on 16 vCPUs (AMD EPYC).", "Together these used 46 vCPU-minutes."]}}